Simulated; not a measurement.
{"material": "amorphous SiO₂/largely crystalline HfO₂ with an oxide layer of 75% Sc and 25% Ga", "family": "dipole layers between amorphous silica and largely crystalline hafnia", "design": {"dopant": "Ga", "codopant": "Sc", "share": 75}, "added_cations_1e14_per_cm2": {"Ga": 1.81, "Sc": 5.44}, "method": "Learned potentials made this structure. NEP89 quenched the two films, and PET-MAD relaxed them, and then, with every mass set to 25 u, melted the middle of the stack at 5000 K, held it at 3200 K for 4.5 ps, cooled it to 1400 K in 9 ps and then to 100 K, and relaxed it. r²SCAN at 500 eV (PAW, Γ point, dipole correction) then relaxed it for up to 12 steps, towards 0.12 eV/Å. Atoms tagged 0 stayed where the potentials put them, and those tagged 2 moved as one body. The undoped stacks' and crystalline oxides' values were calculated beforehand in the DFT code, with the same PAW files. A threshold shift is the vacuum step of a blank, which is the same stack with a layer of HfO₂, less this stack's.", "check_against_measurements": "This method missed its check: for six elements, differences between mean shifts were 0.32 V off, where 0.25 was allowed and predicting no change gives 0.44. That supports a large change's direction, and not its size. The other quantities are unchecked. No measured shift was compared for Ga. Measured with Sc alone, in other stacks: −0.05 V for a whole film of its oxide, with fixed charge taken out (Adachi et al., ECS Transactions 11(4), 157, 2007).", "limits": "There is no silicon channel, gate metal or fixed charge, and the layer was put at the interface by hand. The potentials have no explicit long-range electrostatics. PET-MAD's energies favour large dipoles more than r²SCAN's do, so it probably exaggerates differences between layers. The slab's free faces can set its gap. The melt's height is fixed by an assumed volume for each oxide, which the added thickness mostly repeats.", "note": "This is one small glass. Its step scatters from glass to glass by 0.6 to 1.2 V, depending on the layer, so only the mean of many is a prediction. A state's shares are as the DFT code divides it among the atoms, and another division would give other shares.", "zero_of_the_shifts": "The blank only adds HfO₂ to HfO₂, which should shift nothing, yet its vacuum step lies 0.26 ± 0.05 V from that of the stack with no layer, for an unknown cause. So the zero of these shifts is unsure by about that much, and those from the blank were mostly more negative than the measured ones. This layer's mean shift is negative from the blank and positive from the stack with no layer, so the calculation doesn't show which way it moves a threshold.", "threshold_shift_of_all_cells_V": {"mean": -0.206, "standard_error": 0.065, "cells": 125, "mean_from_the_stack_with_no_layer": 0.062}, "r2SCAN": {"vacuum_step_hafnia_less_silica_eV": -1.696, "slab_gap_eV": 3.816, "highest_filled_state_shares": {"O": 0.94, "Si": 0.01, "Hf": 0.01, "Ga": 0.0, "Sc": 0.03}, "lowest_empty_state_shares": {"O": 0.39, "Si": 0.0, "Hf": 0.6, "Ga": 0.0, "Sc": 0.0}, "threshold_shift_V": -0.303, "largest_force_left_eV_per_angstrom": 0.166, "dopants": {"Ga": {"effective_coordination_number": 3.92, "oxygen_bond_angstrom": 1.855, "share_of_its_oxygens_on_Si": 0.25, "share_of_its_oxygens_on_Hf": 0.75}, "Sc": {"effective_coordination_number": 4.63, "oxygen_bond_angstrom": 2.054, "share_of_its_oxygens_on_Si": 0.33, "share_of_its_oxygens_on_Hf": 0.62}}, "Si_O_Si_bridges": 43, "oxygens_on_one_Si": 9, "O_O_bonds": 0}, "HSE06_on_that_structure": {"vacuum_step_hafnia_less_silica_eV": -1.824, "slab_gap_eV": 4.821}, "structure_from_the_learned_potentials": {"cell_angstrom": [10.5, 10.5, 29.0], "elements": "O O O O Si O O Si O O O Si O O Si O O Si O O O O O O O O O O Si O Si O Si O O Si O Si O O O O Si O Si O O Si O O Si Si Si O O Si O O O O O Si Si O Si Si O Si Si Si O O O O O O O O O O O Hf Hf O Hf Hf O O O O O O O O O O O O O Hf O Hf O Hf O O O Hf O O O O Hf O O O O O Hf O Hf O Hf Hf Hf Hf Hf Hf Hf Hf O O O Hf Hf O O Hf O O O Hf O Hf O Ga Sc O O O Sc O O Sc Sc O O O Ga O O O Sc Sc", "tags": "10111101010011110011001101001001100010001001010101010111000000010100100111211111222121211122212122222212121112221111221211211111212212222222111211111111111111111111", "positions_angstrom": [[1.316, 1.967, 10.052], [8.316, 8.392, 5.637], [5.928, 3.334, 11.248], [1.475, 0.401, 12.153], [1.555, 1.958, 11.67], [8.93, 4.556, 12.553], [6.318, 6.711, 5.458], [6.462, 1.948, 11.857], [1.421, 1.264, 5.712], [6.142, 0.894, 10.683], [6.534, 1.057, 6.137], [5.37, 5.598, 6.15], [6.143, 1.524, 13.418], [4.497, 5.17, 9.862], [9.482, 8.547, 13.128], [0.2, 2.713, 12.185], [9.181, 1.003, 5.778], [1.27, 0.757, 9.009], [8.411, 9.692, 13.461], [8.152, 2.067, 12.011], [0.269, 9.429, 5.913], [5.67, 9.144, 5.945], [8.646, 7.155, 12.78], [3.282, 7.404, 9.351], [2.613, 5.385, 7.753], [6.755, 5.724, 11.415], [7.86, 4.992, 8.314], [8.038, 2.604, 7.495], [5.325, 4.875, 11.277], [3.978, 0.631, 5.913], [2.709, 4.539, 6.369], [9.146, 6.099, 10.363], [3.73, 8.088, 10.779], [3.137, 3.019, 6.666], [5.168, 0.045, 8.21], [8.206, 8.943, 8.537], [1.145, 9.851, 9.76], [0.126, 0.5, 6.296], [1.202, 4.577, 5.777], [2.591, 0.856, 8.082], [3.434, 8.376, 14.699], [9.595, 8.329, 7.959], [6.825, 8.054, 6.22], [4.506, 7.176, 11.818], [2.78, 1.459, 6.581], [2.872, 2.75, 12.061], [8.992, 4.563, 5.975], [8.289, 5.993, 11.763], [10.44, 6.802, 5.984], [4.623, 9.371, 10.408], [10.389, 5.257, 6.457], [1.163, 9.52, 11.346], [3.793, 6.082, 8.594], [10.232, 8.912, 11.71], [9.302, 3.589, 10.074], [9.103, 4.308, 14.43], [3.939, 5.173, 5.481], [8.042, 10.459, 7.972], [7.034, 8.044, 7.849], [0.086, 0.824, 7.908], [4.993, 6.322, 7.551], [9.786, 8.22, 6.343], [7.77, 4.099, 6.965], [7.307, 9.248, 9.899], [9.235, 4.966, 9.184], [5.858, 10.127, 9.713], [6.305, 4.276, 6.306], [5.329, 0.082, 6.587], [9.288, 3.17, 11.625], [7.97, 1.132, 6.86], [10.423, 5.112, 8.092], [2.363, 8.479, 11.582], [4.541, 5.286, 17.673], [9.695, 0.294, 15.589], [5.663, 7.083, 23.488], [9.601, 7.097, 19.9], [2.251, 4.988, 18.89], [7.001, 3.507, 19.357], [7.044, 0.258, 18.855], [4.09, 8.68, 17.795], [8.426, 1.831, 21.725], [1.706, 8.828, 23.114], [4.292, 0.079, 22.014], [4.802, 3.257, 15.368], [9.54, 3.581, 22.014], [5.97, 5.22, 19.341], [5.704, 5.326, 21.532], [7.25, 1.066, 15.942], [9.481, 8.88, 17.833], [6.994, 7.118, 19.626], [8.105, 7.077, 23.54], [2.853, 0.079, 23.538], [3.177, 5.33, 21.726], [1.871, 10.49, 16.46], [0.412, 7.081, 23.486], [1.818, 3.81, 16.559], [5.663, 3.579, 23.489], [0.456, 8.827, 21.529], [2.854, 3.579, 23.542], [1.705, 5.329, 23.114], [8.105, 0.078, 23.538], [6.958, 8.828, 23.115], [1.587, 7.316, 19.424], [1.706, 1.827, 23.114], [4.499, 7.077, 19.811], [0.454, 5.33, 21.528], [9.743, 0.104, 19.943], [0.31, 8.89, 19.442], [4.562, 0.022, 19.757], [3.176, 1.83, 21.725], [8.428, 8.828, 21.725], [8.425, 5.33, 21.724], [8.337, 7.089, 18.105], [4.472, 3.629, 19.836], [2.034, 2.131, 14.522], [2.573, 5.306, 14.335], [8.104, 3.58, 23.541], [5.704, 1.821, 21.532], [3.104, 6.807, 18.304], [0.453, 1.82, 21.53], [3.337, 3.576, 17.892], [6.777, 8.511, 17.402], [6.956, 1.827, 23.116], [5.786, 8.812, 19.234], [3.306, 0.263, 17.865], [0.348, 5.428, 19.37], [0.454, 1.691, 19.417], [3.285, 3.484, 13.895], [4.291, 3.58, 22.018], [5.92, 1.867, 19.432], [2.854, 7.078, 23.539], [5.704, 8.827, 21.531], [1.739, 10.196, 19.146], [9.542, 0.08, 22.013], [6.957, 5.329, 23.116], [3.176, 8.829, 21.724], [0.413, 3.581, 23.484], [4.292, 7.081, 22.015], [5.664, 0.08, 23.487], [0.413, 0.079, 23.486], [10.192, 3.549, 19.846], [8.56, 0.19, 17.313], [5.446, 6.746, 15.102], [9.542, 7.08, 22.012], [4.644, 0.09, 16.018], [5.548, 1.534, 15.35], [0.672, 1.731, 15.84], [7.074, 5.585, 17.568], [9.865, 5.81, 17.731], [0.163, 8.336, 14.216], [8.384, 0.989, 14.217], [4.552, 4.823, 12.724], [2.213, 2.01, 18.508], [5.081, 8.635, 15.934], [6.063, 5.068, 15.913], [1.904, 6.966, 16.592], [9.882, 1.627, 17.739], [7.594, 4.584, 14.826], [1.299, 5.392, 15.737], [9.525, 2.76, 14.625], [4.666, 1.942, 17.82], [10.214, 5.343, 14.869], [4.001, 6.693, 13.666], [1.631, 8.736, 15.427]]}, "structure_after_r2SCAN": {"cell_angstrom": [10.5, 10.5, 29.0], "elements": "O O O O Si O O Si O O O Si O O Si O O Si O O O O O O O O O O Si O Si O Si O O Si O Si O O O O Si O Si O O Si O O Si Si Si O O Si O O O O O Si Si O Si Si O Si Si Si O O O O O O O O O O O Hf Hf O Hf Hf O O O O O O O O O O O O O Hf O Hf O Hf O O O Hf O O O O Hf O O O O O Hf O Hf O Hf Hf Hf Hf Hf Hf Hf Hf O O O Hf Hf O O Hf O O O Hf O Hf O Ga Sc O O O Sc O O Sc Sc O O O Ga O O O Sc Sc", "tags": "10111101010011110011001101001001100010001001010101010111000000010100100111211111222121211122212122222212121112221111221211211111212212222222111211111111111111111111", "positions_angstrom": [[1.239, 1.917, 10.098], [8.316, 8.392, 5.637], [5.566, 3.494, 11.241], [1.454, 0.321, 12.168], [1.385, 1.911, 11.725], [8.821, 4.633, 12.423], [6.318, 6.711, 5.458], [6.177, 2.125, 11.72], [1.421, 1.264, 5.712], [6.035, 1.04, 10.542], [6.534, 1.057, 6.137], [5.37, 5.598, 6.15], [5.839, 1.617, 13.243], [4.317, 5.183, 9.854], [9.261, 8.664, 12.867], [-0.088, 2.464, 12.186], [9.181, 1.003, 5.778], [1.27, 0.757, 9.009], [8.242, 9.882, 13.046], [7.855, 2.246, 11.918], [0.269, 9.429, 5.913], [5.67, 9.144, 5.945], [8.405, 7.282, 12.596], [3.296, 7.506, 9.181], [2.613, 5.385, 7.753], [6.646, 5.728, 11.311], [7.86, 4.992, 8.314], [8.038, 2.604, 7.495], [5.095, 5.109, 11.325], [3.978, 0.631, 5.913], [2.709, 4.539, 6.369], [9.089, 6.148, 10.296], [3.745, 8.122, 10.603], [3.137, 3.019, 6.666], [5.168, 0.045, 8.21], [8.206, 8.943, 8.537], [1.269, 9.819, 9.719], [0.126, 0.5, 6.296], [1.202, 4.577, 5.777], [2.591, 0.856, 8.082], [3.168, 8.781, 14.281], [9.595, 8.329, 7.959], [6.825, 8.054, 6.22], [4.543, 7.088, 11.532], [2.78, 1.459, 6.581], [2.569, 2.886, 12.133], [8.992, 4.563, 5.975], [8.156, 6.055, 11.632], [10.44, 6.802, 5.984], [4.623, 9.441, 10.436], [10.389, 5.257, 6.457], [1.18, 9.464, 11.286], [3.793, 6.082, 8.594], [10.215, 8.868, 11.529], [9.316, 3.596, 10.053], [8.722, 4.454, 14.249], [3.939, 5.173, 5.481], [8.042, 10.459, 7.972], [7.034, 8.044, 7.849], [0.086, 0.824, 7.908], [4.993, 6.322, 7.551], [9.786, 8.22, 6.343], [7.77, 4.099, 6.965], [7.289, 9.288, 9.898], [9.235, 4.966, 9.184], [5.856, 10.18, 9.695], [6.305, 4.276, 6.306], [5.329, 0.082, 6.587], [9.129, 3.184, 11.587], [7.97, 1.132, 6.86], [10.423, 5.112, 8.092], [2.406, 8.409, 11.54], [4.193, 5.646, 17.309], [9.251, 0.419, 15.339], [5.187, 7.446, 23.053], [9.197, 7.47, 19.489], [1.803, 5.304, 18.357], [6.561, 3.864, 18.95], [6.567, 0.566, 18.593], [3.738, 9.008, 17.404], [7.95, 2.194, 21.291], [1.23, 9.191, 22.679], [3.816, 0.443, 21.58], [4.418, 3.54, 15.205], [9.063, 3.944, 21.58], [5.56, 5.602, 18.935], [5.228, 5.689, 21.097], [6.815, 1.246, 15.678], [9.136, 9.171, 17.466], [6.571, 7.494, 19.224], [7.629, 7.44, 23.105], [2.377, 0.442, 23.104], [2.701, 5.693, 21.292], [1.371, 10.635, 16.247], [-0.064, 7.444, 23.051], [1.961, 4.582, 15.827], [5.187, 3.942, 23.055], [-0.021, 9.19, 21.094], [2.377, 3.942, 23.107], [1.229, 5.692, 22.679], [7.628, 0.442, 23.103], [6.482, 9.191, 22.68], [1.205, 7.685, 18.964], [1.23, 2.19, 22.679], [4.06, 7.41, 19.407], [-0.022, 5.693, 21.093], [9.277, 0.448, 19.493], [-0.04, 9.268, 19.028], [4.077, 0.361, 19.364], [2.7, 2.193, 21.291], [7.952, 9.191, 21.29], [7.949, 5.693, 21.289], [7.958, 7.445, 17.72], [4.022, 3.976, 19.414], [1.63, 2.39, 14.5], [1.996, 5.815, 13.641], [7.628, 3.944, 23.107], [5.228, 2.184, 21.097], [2.728, 7.125, 17.862], [-0.023, 2.183, 21.095], [2.991, 3.925, 17.398], [6.468, 8.96, 17.015], [6.48, 2.19, 22.681], [5.377, 9.188, 18.852], [2.882, 0.607, 17.512], [-0.046, 5.788, 18.95], [0.011, 2.047, 18.974], [2.779, 3.886, 13.877], [3.815, 3.943, 21.583], [5.48, 2.242, 19.057], [2.377, 7.442, 23.105], [5.228, 9.19, 21.097], [1.314, 10.735, 18.901], [9.066, 0.443, 21.578], [6.48, 5.692, 22.681], [2.7, 9.192, 21.29], [-0.063, 3.944, 23.049], [3.815, 7.444, 21.58], [5.188, 0.443, 23.053], [-0.064, 0.442, 23.051], [9.772, 3.919, 19.414], [8.074, 0.399, 17.05], [4.996, 7.078, 14.847], [9.066, 7.443, 21.578], [4.14, 0.444, 15.7], [5.158, 1.818, 15.062], [0.187, 1.846, 15.666], [6.689, 5.955, 17.176], [9.471, 6.169, 17.335], [-0.172, 8.407, 14.05], [8.012, 1.123, 13.955], [4.334, 5.024, 12.802], [1.58, 2.431, 17.665], [4.743, 9.004, 15.558], [5.669, 5.376, 15.536], [1.593, 7.418, 16.154], [9.352, 1.939, 17.38], [7.188, 4.78, 14.476], [0.921, 5.99, 15.177], [9.106, 2.913, 14.484], [4.207, 2.242, 17.496], [9.774, 5.523, 14.714], [3.598, 7.022, 13.333], [1.365, 9.119, 15.006]]}, "run_times": ["melt and quench of 2 cells with the learned potential PET-MAD, 64 runs (164 atoms): 4,152 to 5,146 s each on 4 vCPUs (AMD EPYC).", "r²SCAN relaxation, 127 runs (164 atoms): 97 to 1,127 s each on 16 vCPUs (AMD EPYC, Intel Xeon).", "HSE06 single point, 4 runs (164 atoms): 407 to 981 s each on 16 vCPUs (AMD EPYC, Intel Xeon)."]}